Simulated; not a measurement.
{"formula": "EuMgH4", "space_group": "Cmc2_1", "property": "magnetic ordering temperature, exchange couplings and magnons", "method": {"name": "r²SCAN+U (U = 5.4 eV on Eu) linear response, with a classical Monte Carlo", "program": "The DFT code and UppASD 6.0.2", "known_error": "It gave 0.5 to 2.9 times the measured one, and came within a quarter for none."}, "notes": ["The spins are turned slightly, with all the electrons free to relax, and the energy is mapped on E = −Σ J e·e over pairs of unit vectors, so a positive J favours parallel spins.", "The Curie–Weiss temperature is much rougher than an ordering temperature, and can have the wrong sign where couplings compete.", "A coupling's neighbours are the number of such pairs that an atom of its first site has, on average.", "With the same couplings, quantum spins S would have mean-field and Curie–Weiss temperatures (S + 1)/S times as large as these classical ones.", "The model leaves out the spins' dipolar energy, which matters where they order at a few kelvin.", "With a U the couplings and magnons may still be too strong. Classical spins order too low, which can hide that in the temperature.", "The remaining notes are on the crystal's structure and ground state.", "r²SCAN can make the volume of a compound of divalent Eu 5% too small.", "r²SCAN puts europium's filled 4f states too high, so the real gap may be much wider than r²SCAN's.", "r²SCAN can choose the wrong magnetic order, or give one to a crystal that really has none."], "caution": "The crystal's structure or ground state is in some doubt; see the notes after the results.", "structure": {"cell": {"a": 3.863, "b": 13.105, "c": 5.542}, "sites": [["Eu", "4a", 0, 0.1516, 0], ["Mg", "4a", 0, 0.4163, 0.0505], ["H", "4a", 0, 0.068, 0.5965], ["H", "4a", 0, 0.2971, 0.2522], ["H", "4a", 0, 0.3322, 0.7725], ["H", "4a", 0, 0.4555, 0.4028]], "relaxed_in": "r²SCAN", "starting_structure": "a calculated one from the Materials Project"}, "values": {"curie_temperature_K": 9.2, "mean_field_temperature_K": 13, "curie_weiss_temperature_K": 13, "model_keeps_the_order": true, "magnon_bandwidth_meV": 1.5, "spin_wave_stiffness_meV_Å2": 3.0, "exchange_stiffness_pJ_per_m": 0.12, "mean_spins_with_what_they_induce_μB": {"Eu": 7.0}, "chief_couplings": [{"pair": "Eu–Eu", "distance_Å": 3.86, "neighbours": 2, "J_meV": 0.88}, {"pair": "Eu–Eu", "distance_Å": 4.25, "neighbours": 4, "J_meV": 0.08}, {"pair": "Eu–Eu", "distance_Å": 4.84, "neighbours": 2, "J_meV": 0.21}, {"pair": "Eu–Eu", "distance_Å": 5.54, "neighbours": 2, "J_meV": 0.09}, {"pair": "Eu–Eu", "distance_Å": 6.2, "neighbours": 4, "J_meV": 0.14}, {"pair": "Eu–Eu", "distance_Å": 6.76, "neighbours": 4, "J_meV": -0.03}]}, "ground_state": {"method": "r²SCAN", "program": "dft", "energy_above_hull_meV_per_atom": 0, "magnetic_order": "ferromagnetic"}, "notes_on_the_results": {"notes": ["Europium's couplings are weak, so they can be sensitive to the PAW data, to the U, and to the orbitals on which that acts, which here are orthogonalised pseudo-atomic ones.", "In this calculation it is an insulator.", "All of one atom's couplings add up to: Eu +3.29 meV. The model fades them out between 7 and 14 Å, and each sum is of the faded ones, though the chief couplings are given whole.", "In the model this order is stable against every small turn, so no spiral, canting or other order lies lower.", "The magnons are from linear spin-wave theory without anisotropy. Their stiffness is the geometric mean of three principal values that run from 2.0 to 4.9 meV Å².", "The response is on a k-mesh of 144 points, with a smearing of 0.05 eV.", "The remaining notes are on the crystal's structure and ground state.", "Learned potentials relaxed some other structures of this formula and put them higher, and DFT didn't calculate them, so one may still be lower."]}, "run_times": {"this_property": ["r²SCAN+U single point (12 atoms, 135 k-points, spin-polarised, light settings): 15 s on 4 vCPUs (AMD EPYC).", "r²SCAN+U single point with exchange couplings (12 atoms, 144 k-points, spin-polarised): 14 min on 4 vCPUs (Intel Xeon).", "UppASD, classical Heisenberg Monte Carlo temperature scan with the model's ground state and spin waves (2 spins and 156 couplings per cell, supercells of some thousands of spins): 91 s on 2 vCPUs (AMD EPYC).", "Together these used 60 vCPU-minutes."]}}